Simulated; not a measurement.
{"formula": "Zr2TiTe6", "space_group": "C2/m", "property": "surface energy and work function", "of": {"face": "(4 0 -1)", "termination": "Te, with Te at 1.36 Å, Zr at 2.09 Å, Te at 2.51 Å and Ti at 3.33 Å beneath it as cut"}, "method": {"name": "r²SCAN+rVV10 on a slab", "program": "dft", "known_error": "In our r²SCAN tests, work functions were 0.2 eV too low on average and up to 0.7 (37 faces of 16 crystals), and five elements' mean surface energies within 21% of measurement; compounds' are untested."}, "notes": ["The surface stress is rough: in our test on one face of a metal, it went from 0.8 to 1.9 N/m with the mesh and the thickness.", "Layers, chains or molecules can stay where the learned potential left them, with forces under the limit, so the outer atoms' moves are unsure.", "The cut isn't flat, but goes round some atoms.", "The cut breaks 2.8 Zr–Te (2.91 Å) bonds per nm², for the two new faces together.", "The slab is bare and stoichiometric. A learned potential (PET-OMat) chose its cut and starting positions, from which r²SCAN+rVV10 relaxed it. A reconstruction may have been missed, and no other thickness was tried.", "The values leave out spin–orbit coupling."], "structure": {"cell": {"a": 15.026, "b": 3.92, "c": 9.538, "beta": 107.63}, "sites": [["Zr", "4i", 0.3342, 0, 0.6692], ["Ti", "2a", 0, 0, 0], ["Te", "4i", 0.0203, 0, 0.3015], ["Te", "4i", 0.3116, 0, 0.3554], ["Te", "4i", 0.3638, 0, 0.9816]], "relaxed_in": "r²SCAN+rVV10", "starting_structure": "a calculated one from the Alexandria database", "slab": {"atoms": 27, "thickness_A": 11.2, "surface_cell": {"a": 3.92, "b": 18.37, "gamma": 83.9}}}, "values": {"surface_energy_J_per_m2": 0.39, "work_function_eV": 5.31, "tensile_surface_stress_averaged_over_directions_N_per_m": 0.1, "outer_atoms_move_out_from_slab_middle_A": {"Te": -0.54}}, "ground_state": {"method": "r²SCAN+rVV10", "program": "dft", "energy_above_hull_meV_per_atom": 12, "magnetic_order": "none"}, "notes_on_the_results": {"notes": ["Another cut of this face gives 0.37 J/m², as the mean of its two sides."]}, "run_times": {"this_property": ["The learned potential PET-OMat, first guess at the structure, which DFT may not use (9 atoms): 8 s on 4 vCPUs (AMD EPYC).", "The learned potential PET-OMat, screening and relaxations of candidate slabs, 3 runs (at most 112 atoms): from 90 s (1 face) to 4.2 min (15 faces) on 16 vCPUs (AMD EPYC), summing to 7.7 min.", "r²SCAN+rVV10 relaxation in a fixed cell, 5 runs (cell with vacuum): from 26 s (18 atoms, 40 k-points, 4 steps) to 2.6 min (27 atoms, 20 k-points, 6 steps) on 16 vCPUs, summing to 9.0 min.", "r²SCAN+rVV10 single point, 8 runs: from 36 s (27 atoms, 56 k-points, cell with vacuum) to 2.0 min (27 atoms, 42 k-points, cell with vacuum) on 16 vCPUs, summing to 7.7 min.", "Together these used 6.5 vCPU-hours.", "These runs were for 5 cuts of its faces together."]}}